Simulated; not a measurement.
{"reaction": "[Ag(iPr-amd)]2 → 2 Ag(iPr-amd)", "what": "Splitting the dimer of (N,N'-diisopropylacetamidinato)silver, in the gas", "ligands": {"iPr-amd": "N,N'-diisopropylacetamidinato"}, "about": "Each species is calculated as one uncharged molecule in vacuum, in its lowest form found, whatever its form in a real solid, liquid or vapour. Molecules are chosen to fill series, and some have never been made.", "series": ["Splitting the dimer of M(iPr-amd), in the gas", "Splitting the dimer of AgZ, in the gas"], "method": {"program": "The DFT code, in Gaussian basis sets, with all electrons and scalar relativity (X2C).", "structures": "Shapes, conformers and spins were searched with the learned potential OrbMol-v2. The lowest few of each spin were then relaxed in PBE0-D3(BJ), which also gave the harmonic vibrations. That used x2c-TZVPPall on C and H, and the energies' basis on other atoms.", "energies": "Single points on those structures, each with a search for lower electronic states, in x2c-TZVPPall (quadruple zeta from K on) with added diffuse functions, and with no counterpoise correction. Open shells are unrestricted, and so is a singlet where that lowers it. Each species has the spin that is lowest in ωB97M-V, which is the main method. ωB97M(2) is a double hybrid. Its second-order term can fail badly for a partly filled d shell, above all in the first row.", "thermal_terms": "An ideal gas at 1 bar, of rigid rotors with PBE0-D3(BJ)'s unscaled harmonic vibrations. The entropy of modes under about 100 cm⁻¹ is damped by Grimme's formula. Only one conformer counts, so entropies and free energies of floppy molecules are rough. All the methods share these terms, and the spin–orbit shift.", "charges_and_bond_orders": "Intrinsic charges and spin populations come from the DFT code's own form of intrinsic atomic orbitals, and bond orders are Wiberg–Mayer indices in similar orbitals.", "spin_orbit_coupling": "Its shift is that of self-consistent two-component PBE0, in a triple-zeta basis with spin–orbit core potentials on heavy atoms. A light degenerate radical has its first-order lowering instead, and a free F, Cl or Br atom has its hydride's shift plus that lowering (an atom's from the DFT code's built-in PBE atom)."}, "check_against_measurements": "This reaction counts as unchecked, as the check had too few cases like it. On 20 measured enthalpies of splitting dimers (halides of Li, Na, K, Al, Ga, In, Sn and Fe, and Al2Me6), ωB97M-V is off by a mean of 5 kJ/mol (3.1%), and passes the marks that were set beforehand.", "check_of_the_search": "Of 139 random reactions that were searched again, with 2.5 times the effort and other random starts, 0 of 263 species and 2 of 32 saddles came out over 4 kJ/mol lower. The largest fall in a barrier was 41 kJ/mol (13%). The reaction enthalpies moved by a mean of 0.1 kJ/mol (0.04%). That leaves out 1 whose repeat hadn't ended.", "products_less_reactants": {"enthalpy_at_298_K_kJ_per_mol": {"ωB97M-V": 292.3, "PBE0-D3(BJ)": 306.1, "r²SCAN-D4": 333.8, "ωB97M(2)": 320.5}, "agreement": "The 4 values agree on its sign. They span 42 kJ/mol, or 14% of ωB97M-V's.", "its_parts_kJ_per_mol": {"ωB97M-V electronic energy": 301.4, "spin–orbit shift": 1.5, "PBE0-D3(BJ) zero-point energy": -11.8, "heating to 298 K": 1.2}, "PBE0-D3(BJ)_entropy_at_298_K_J_per_mol_K": 229, "ωB97M-V_Gibbs_energy_at_1_bar_kJ_per_mol": {"298 K": 224, "500 K": 177, "700 K": 130}, "D3(BJ)_dispersion's_part_of_PBE0's_value_kJ_per_mol": 39.5}, "ceilings_on_the_rate": {"method": "A rough ceiling, as no path was searched: the equilibrium constant, times the rate at which the two products would rejoin if every collision of hard spheres 5 Å across did so, and at most kT/h. A barrier to rejoining, a change of spin or the need to line up makes the real rate lower, perhaps by powers of ten. It's the forward rate alone, in the high-pressure limit, so a small molecule at a reactor's pressure can be far slower, and a surface far faster. The rates aren't checked against measurements, and an error of 10 kJ/mol changes one 8-fold at 300 °C. The methods share their entropies, whose error can be tenfold too, and isn't in the spread.", "200 °C": {"log10_of_the_rate_per_s": {"ωB97M-V": -11.0, "PBE0-D3(BJ)": -12.5, "r²SCAN-D4": -15.5, "ωB97M(2)": -14.1}, "spread_across_methods_in_powers_of_ten": 4.6, "in_ωB97M-V": {"set_by": "the products' parting", "ΔH_kJ_per_mol": 291, "log10_of_the_prefactor_of_exp(−ΔH/RT)_per_s": 21.1}}, "300 °C": {"log10_of_the_rate_per_s": {"ωB97M-V": -5.3, "PBE0-D3(BJ)": -6.6, "r²SCAN-D4": -9.1, "ωB97M(2)": -7.9}, "spread_across_methods_in_powers_of_ten": 3.8, "in_ωB97M-V": {"set_by": "the products' parting", "ΔH_kJ_per_mol": 289, "log10_of_the_prefactor_of_exp(−ΔH/RT)_per_s": 21.0}}, "400 °C": {"log10_of_the_rate_per_s": {"ωB97M-V": -1.4, "PBE0-D3(BJ)": -2.5, "r²SCAN-D4": -4.6, "ωB97M(2)": -3.6}, "spread_across_methods_in_powers_of_ten": 3.2, "in_ωB97M-V": {"set_by": "the products' parting", "ΔH_kJ_per_mol": 288, "log10_of_the_prefactor_of_exp(−ΔH/RT)_per_s": 20.9}}}, "species": [{"species": "[Ag(iPr-amd)]2", "name": "(N,N'-diisopropylacetamidinato)silver dimer", "formula": "C16H34Ag2N4", "spin": "singlet", "spins_tried": ["singlet", "quintet"], "starts_relaxed": {"by the learned potential": 102, "by DFT, until clearly higher": 4}, "in_PBE0-D3(BJ)": {"bonds_to_the_centre": [{"ligand": "iPr-amd", "count": 2, "binds": "bridging", "distances_Å": {"Ag–N": [2.106, 2.107]}, "sum_of_those_bonds'_orders": 0.75, "ligand's_intrinsic_charge_e": -0.51}], "angles_degrees": {"N–Ag–N": [171]}, "distance_between_the_centres_Å": 2.661, "bond_order_between_the_centres": 0.08, "centre's_charge_e": {"intrinsic": 0.51, "Bader": 0.47}, "dipole_moment_D": 0.0, "highest_filled_level_eV": -5.21, "orbital_gap_eV": 4.94, "zero_point_energy_kJ_per_mol": 1286.3, "entropy_at_298_K_J_per_mol_K": 773, "strongest_harmonic_infrared_bands_[cm⁻¹,km/mol]": [[1461, 174], [1593, 1509], [3099, 109], [3111, 271], [3120, 118]], "atoms_Å": "Ag 0.000 0.000 0.000; C -3.146 0.037 -0.252; C -2.535 0.484 -1.571; C -2.477 2.004 -1.646; N -1.211 -0.098 -1.721; C -0.775 -0.529 -2.895; C -1.649 -0.345 -4.118; N 0.402 -1.123 -3.030; C 0.842 -1.648 -4.312; C 1.726 -0.644 -5.041; C 1.583 -2.959 -4.103; H -3.180 -1.051 -0.191; H -4.160 0.428 -0.142; H -2.553 0.404 0.593; H -3.205 0.119 -2.355; H -2.073 2.338 -2.604; H -1.819 2.386 -0.861; H -3.466 2.450 -1.513; H -2.282 0.532 -4.024; H -1.050 -0.217 -5.015; H -2.297 -1.212 -4.268; H -0.018 -1.883 -4.947; H 2.597 -0.406 -4.425; H 2.078 -1.040 -5.996; H 1.192 0.290 -5.228; H 2.490 -2.800 -3.510; H 1.883 -3.392 -5.060; H 0.957 -3.678 -3.573; Ag 1.848 -1.190 -1.499; C 4.992 -1.275 -1.237; C 4.371 -1.705 0.083; C 4.290 -3.224 0.166; N 3.055 -1.103 0.224; C 2.623 -0.659 1.396; C 3.497 -0.841 2.618; N 1.450 -0.056 1.527; C 1.018 0.491 2.802; C 0.133 -0.498 3.550; C 0.282 1.802 2.576; H 5.044 -0.188 -1.305; H 6.001 -1.682 -1.341; H 4.397 -1.638 -2.082; H 5.044 -1.346 0.867; H 3.877 -3.546 1.124; H 3.629 -3.601 -0.619; H 5.272 -3.685 0.039; H 4.104 -1.739 2.540; H 2.902 -0.931 3.522; H 4.172 0.009 2.745; H 1.882 0.732 3.429; H -0.742 -0.741 2.941; H -0.214 -0.085 4.500; H 0.662 -1.431 3.750; H -0.628 1.638 1.989; H -0.012 2.251 3.527; H 0.909 2.510 2.032"}}, {"species": "Ag(iPr-amd)", "name": "(N,N'-diisopropylacetamidinato)silver", "formula": "C8H17AgN2", "spin": "singlet", "spins_tried": ["singlet", "triplet"], "starts_relaxed": {"by the learned potential": 38, "by DFT, until clearly higher": 5}, "in_PBE0-D3(BJ)": {"bonds_to_the_centre": [{"ligand": "iPr-amd", "count": 1, "binds": "by 2 of its 2 possible donor atoms", "distances_Å": {"Ag–N": [2.246, 2.257]}, "sum_of_those_bonds'_orders": 0.66, "ligand's_intrinsic_charge_e": -0.6}], "angles_degrees": {"N–Ag–N": [60]}, "centre's_charge_e": {"intrinsic": 0.6, "Bader": 0.54}, "dipole_moment_D": 0.96, "highest_filled_level_eV": -5.18, "orbital_gap_eV": 3.24, "zero_point_energy_kJ_per_mol": 637.3, "entropy_at_298_K_J_per_mol_K": 501, "strongest_harmonic_infrared_bands_[cm⁻¹,km/mol]": [[1350, 82], [1464, 112], [1562, 804], [3037, 118], [3115, 138]], "atoms_Å": "Ag 0.000 0.000 0.000; C 0.878 3.707 0.113; C 2.065 2.829 -0.248; C 3.085 2.811 0.885; N 1.584 1.509 -0.555; C 2.237 0.617 -1.278; C 3.514 0.936 -2.008; N 1.711 -0.595 -1.328; C 2.205 -1.649 -2.171; C 1.988 -2.983 -1.475; C 1.521 -1.638 -3.534; H 0.159 3.736 -0.707; H 0.371 3.303 0.994; H 1.194 4.728 0.338; H 2.541 3.283 -1.131; H 3.956 2.208 0.619; H 2.635 2.370 1.779; H 3.428 3.819 1.132; H 3.431 0.663 -3.061; H 4.339 0.357 -1.587; H 3.771 1.990 -1.944; H 3.287 -1.538 -2.332; H 2.348 -3.814 -2.085; H 0.920 -3.134 -1.288; H 2.503 -3.004 -0.514; H 1.888 -2.444 -4.174; H 1.684 -0.689 -4.048; H 0.443 -1.764 -3.405"}}], "notes_on_the_results": {"remarks": ["The dimer is bridged by 2 iPr-amd."]}, "run_times": ["search over shapes, conformers and spins, with the learned potential OrbMol-v2, 2 runs (28 to 56 atoms): 188 to 749 s each on 4 vCPUs (AMD EPYC, Intel Xeon).", "PBE0-D3(BJ) relaxations and vibrations, in the DFT code (56 atoms): 168 s on one H200.", "single points in four functionals, with PBE0's charges and bond orders, in the DFT code (56 atoms): 692 s on 32 vCPUs (Intel Xeon).", "PBE0-D3(BJ) relaxations and vibrations, in the DFT code (28 atoms): 778 s on 16 vCPUs (AMD EPYC).", "single points in four functionals, with PBE0's charges and bond orders, in the DFT code (28 atoms): 259 s on 16 vCPUs (AMD EPYC).", "PBE0 single points without and with spin–orbit coupling, in the DFT code (56 atoms): 53 s on 32 vCPUs (Intel Xeon).", "PBE0 single points without and with spin–orbit coupling, in the DFT code (28 atoms): 53 s on 8 vCPUs (AMD EPYC)."]}